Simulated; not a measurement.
{"film": "amorphous In–Zn oxide (In:Zn = 1:3)", "defect": "one added Cl", "series": "Added Cl atoms in amorphous In–Zn oxide (In:Zn = 1:3), from site to site", "method": "Plane-wave PAW DFT in our DFT code, at the one k-point (¼, ¼, ¼) and at the film's own fixed lattice. r²SCAN found the structures, with the middle of a smooth cutoff at 330 eV in the searches and then at 540 eV. HSE06, DD-PBE0 and HISS are single points at those structures, at 510 eV. DD-PBE0 has 1/ε∞ = 0.252 of exact exchange, by the film's calculated ε∞, and HISS is a double range-separated hybrid. An even number of electrons was relaxed without spin, and then tested for a lower magnetic state in r²SCAN, but not in the hybrids. \"HSE06, relaxed\" is no single point, but has each structure converged again in HSE06. At each charge DFT relaxed starting structures about the site. Where a first round of those gave a form of the wanted sort, with an even number of electrons, a learned potential proposed more. The lowest form of that sort was taken, which needn't be the lowest in the cell. Where hops were searched, it then settled, step by step, into any lower minimum that it reaches with its charge kept, either over less than 0.2 eV or, if that minimum is no hop away, by a way no higher than its lowest hop. The film wasn't annealed about it. Only the ion Cl⁻ was searched, between the film's atoms or in the place of an O that it pushes out. The first starts lay within about 3.5 Å of the chosen O, and were followed wherever they relaxed to. A formation energy has the Fermi level at the same method's conduction edge, counts Cl from ½Cl₂ at rest, and has Kumagai and Oba's correction for a charge's images. The edges are from a 2×2×2 mesh through Γ. Electrons that spread over more than a quarter of the atoms are the band's, and give no value. Atoms' charges and spins, lengths and harmonic wavenumbers are r²SCAN's, the last with all but the defect's own atoms held. A free energy adds the ideal gases, those atoms' modes and an O₂'s spin states, less the chosen O's three modes for each O of the film that those atoms include or replace, and no other change in the film's vibrations or edges. To see whether the glass itself had relaxed, each of r²SCAN's forms was undone and relaxed, which can miss a gain. A form one hop away wasn't, and may include one. It's the end of a hop that was recorded, and others may end lower. In, Ga and Zn count as bonded to O, F or N within 2.65, 2.35 and 2.5 Å, and to Cl within 0.35 more. Two anions are bonded within 2.1 Å, or 2.3 with Cl. A metal's count of O leaves out an added O₂. Its bond to O is broken or made if it passes that length by 0.15 Å on both sides. Coordinates are in Å from the middle of the defect's anions, or from the O that has most of a lone hole, as are a form's distances to the chosen site and to other forms. The film's change leaves out any atom that is added or taken out, with its bonds.", "film's_making": "The film is modelled by 7 cubic, periodic and stoichiometric cells of 153 atoms, with no surface and no hydrogen of their own. A learned potential cooled each from a melt, at 30 K/ps from 1,900 to 700 K, at no pressure. Most compositions were cooled more slowly, but those like this one then tend to crystallise. 3 more of this film's cells were dropped for beginning to crystallise. r²SCAN relaxed the cells to zero pressure, though a cube keeps a shear stress of about 1 GPa, and aged them: it put a vacancy (neutral, and +2) or a proton at each O, or a hydride beside each metal atom, relaxed, undid that and relaxed again, and kept any form that was over 0.04 eV lower with no O–O or metal–metal bond. A wider search can still find lower ones. A sputtered or ALD film isn't made so, and its structure may differ.", "known_errors": "At 30 sites of ten such defects in three compositions, r²SCAN's search was repeated with up to twice the starts and other random shakes. Of their 55 forms, 51 kept their energy within 0.05 eV. The other four differed by 0.3 to 0.5 eV (20 to 35% of r²SCAN's mean gap), two each way, so a search can miss a lower form. In cells four times as large, relaxed again in r²SCAN at the lower cutoff and with no new search, 55 formation energies moved by 0.13 eV, and 39 levels by 0.12 (root mean squares; both about 9% of that gap). Those of charged added O, of two holes and of two trapped electrons moved by up to 0.5. At the same structures, 16 r²SCAN levels differed in VASP by 0.04 eV, and 47 formation energies by 0.08 (root mean squares; 3 and 6% of that gap).", "lab_check": "No energy or level of this defect in an amorphous film was compared with a measurement, so those and their trends with composition are unchecked. In crystals, the enthalpies of making ZnCl₂, GaCl₃ and InCl₃ from their metals' oxides and Cl₂, with O₂ given off, were compared with measured ones, at 298 K and with r²SCAN's harmonic modes. HSE06's were 0.06 eV off for each Cl (a root mean square; 25% of these small enthalpies), within our bar of 0.2 eV, r²SCAN's 28%, DD-PBE0's 24% and HISS's 9%. HSE06's changes between metals were off by 12% of the measured changes, within our bar of 50%. None has dispersion, which would lower these open crystals, so errors may cancel there. HSE06's gap of amorphous InGaZnO₄ is 21% under measured ones, and DD-PBE0's and HISS's are 8 to 9% over.", "cell": {"atoms": "In18 Zn54 O81", "side_Å": 12.35, "film's_density_g/cm³": 6.03}, "site": "cell 1, site 129, an O that was chosen at random, apart from its cell's others", "cell's_gap_eV": {"r²SCAN": 0.95, "HSE06": 2.07, "DD-PBE0": 2.78, "HISS": 2.97, "HSE06, relaxed": 2.12}, "calculated_static_permittivity_in_the_correction": 13.3, "charges": [{"charge": "−1", "starting_structures": "45", "it_is": "a chloride ion", "its_anions": [{"atom": "Cl", "its_metals_(and_how_many_O_each_has)": "Zn at 2.23 Å (3 O), Zn at 2.63 Å (4 O)", "Bader_charge_e": -0.69}], "from_the_chosen_site_Å": 5.71, "film's_change": {"furthest_move": "O by 1.49 Å", "move_over_0.5_Å": "3 O, 1 In and 1 Zn", "bonds_broken": "3 Zn–O", "bonds_made": "3 Zn–O"}, "atoms_within_3.5_Å_xyz": "Cl 0.00 0.00 0.00; Zn -0.08 -2.15 0.61; Zn -1.05 2.34 0.58; O 0.89 2.55 0.38; Zn -1.76 1.04 -2.10; O 2.05 -1.46 -1.60; Zn -1.95 -0.30 2.25; O 0.12 1.04 -2.85; O -1.93 -1.98 1.27; Zn 2.96 -0.74 -0.05; In 1.18 2.34 -1.66; Zn 2.11 1.73 1.68; O -2.46 1.44 1.67; Zn 1.28 -0.50 -3.09; O 2.88 -0.06 1.79; O -3.21 -0.38 -1.21; O 1.17 -2.53 2.07; O -0.12 -3.37 -0.85; O -2.44 2.32 -0.90", "its_own_atoms'_wavenumbers_cm⁻¹": [313, 160, 102], "formation_energy_eV": {"r²SCAN": -0.31, "HSE06": -0.17, "DD-PBE0": -0.51, "HISS": -0.85, "HSE06, relaxed": -0.21}, "of_which_the_images'_correction_in_r²SCAN_eV": 0.12, "to_add_for_a_free_energy_eV": {"against": "1 bar of Cl₂", "100 °C": 0.33}}], "note_on_the_runs": "A run of rough relaxations has up to four, with the time of all and the steps of the longest.", "run_times": ["rough r²SCAN relaxations of a search, in our DFT code, 13 runs (153 to 154 atoms): 64 to 1,959 s each on 4 vCPUs (AMD EPYC, Intel Xeon).", "relaxations with a learned potential, and not DFT (154 atoms): 7 s on one shared H100.", "r²SCAN relaxation and single point, in our DFT code, 2 runs (153 to 154 atoms): 158 to 162 s each on 8 vCPUs (AMD EPYC).", "single points in HSE06, DD-PBE0, HISS, with the search for lower states, in our DFT code (154 atoms): 60 s on one H100.", "HSE06 relaxation and single point, in our DFT code (154 atoms): 29 s on one H100.", "r²SCAN force constants by finite differences, in our DFT code, 2 runs (153 to 154 atoms): 203 to 263 s each on 8 vCPUs (AMD EPYC).", "the molecule Cl₂ in each method, with its modes, in our DFT code (2 atoms): 154 s on 8 vCPUs (AMD EPYC).", "rough r²SCAN relaxations of a search, in our DFT code (153 atoms): 41 s on 8 vCPUs (AMD EPYC).", "r²SCAN relaxation and single point, in our DFT code (153 atoms): 15 s on one H200.", "single points in HSE06, DD-PBE0, HISS, with the search for lower states, in our DFT code (153 atoms): 46 s on one H200.", "HSE06 relaxation and single point, in our DFT code (153 atoms): 18 s on one H200.", "single points in r²SCAN, HSE06, DD-PBE0, HISS, with the search for lower states, in our DFT code (153 atoms): 107 s on one H200.", "single points in HSE06, with the search for lower states, in our DFT code (153 atoms): 33 s on one H200."]}